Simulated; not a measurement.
{"formula": "La4Y3", "space_group": "I4/mmm", "property": "orbital make-up of the electronic states", "method": {"name": "r²SCAN, with Löwdin's projections of the states", "program": "our DFT code", "known_error": "In our tests on 61 crystals, our DFT code and VASP agreed within 0.05 eV on a centre and 1 point on a share nine times in ten, but another choice of orbitals often changes a share by 10 to 60% of itself, and typically moves a centre by 0.1 eV, or by 0.3 for an early metal's d and 0.7 for a metal's p."}, "notes": ["Our DFT code projects the states on free atoms' orbitals, made orthogonal by Löwdin's method, and our own script averages over energy, so counts and shares are approximate.", "The remaining notes are on the crystal's structure and ground state.", "r²SCAN can give a metal moments that are too large, or that the real one lacks, and can choose the wrong order."], "structure": {"cell": {"a": 3.762, "c": 35.899}, "sites": [["La", "4e", 0, 0, 0.1465], ["La", "4e", 0, 0, 0.4264], ["Y", "2a", 0, 0, 0], ["Y", "4e", 0, 0, 0.283]], "relaxed_in": "r²SCAN", "starting_structure": "a calculated one from the Alexandria database"}, "values": {"filled_shells": null, "shares_at_the_fermi_level_percent": null}, "ground_state": {"method": "r²SCAN", "program": "our DFT code", "energy_above_hull_meV_per_atom": 15, "magnetic_order": "ferromagnetic"}, "notes_on_the_results": {"notes": ["A run for this analysis departs from the ground state's: the energy differs by over 25 meV per atom and a moment differs by 0.65 μB. So one of the two isn't converged, or they are in different states. For that reason its figures, which follow, don't count as the crystal's values. Filled states per atom, of the shells that this analysis covers, with their centre, and in brackets their mean energies around the 10% and the 90% mark: La 5d, 2.4 electrons at −0.88 eV (−1.77 to −0.16); La 4f, 0.1 electrons at −0.48 eV (−1.25 to −0.06); Y 4d, 1.9 electrons at −0.75 eV (−1.75 to −0.10). Energies are from the Fermi level, and states are counted down to −12 eV, or −17 for La 5d and Y 4d. A shell may have gaps between its marks, and a little weight in a distant band can pull either one far out. The d shells of La and Y are wide enough to take in part of their neighbours' states, so their counts can be too high. The f shell of La is empty in the free atom, so what is counted in it is mixed in from other states, and depends much on the projection.", "A run for this analysis departs from the ground state's: the energy differs by over 25 meV per atom and a moment differs by 0.65 μB. So one of the two isn't converged, or they are in different states. For that reason its figures, which follow, don't count as the crystal's values. States at the Fermi level, per eV and per atom of each element: La 5d 0.818, La 4f 0.099 and Y 4d 0.998. So the states there are 45% La 5d, 5% La 4f, 41% Y 4d and 9% in other orbitals. The d shells of La and Y are wide enough to take in part of their neighbours' states, so their shares can be too high. The f shell of La is empty in the free atom, so its share depends much on the projection. All the states, of both spins, per eV and atom: 1.043 at the Fermi level. Below it they average 1.721 over 0.3 eV and 1.442 over 1.5 eV, and above it 1.588 and 1.694. Averaged over about 0.1 eV, the curve that gives those means has 1.836 at its own Fermi level, so the figures at the Fermi level depend much on how the states are smeared and sampled. Within 1.5 eV of the Fermi level, and averaged over about 0.1 eV, that density is highest (1.90) at +1.30 eV. It is lowest (0.99) at the lower end of that range."]}, "run_times": {"this_property": ["Our DFT code, r²SCAN single point with density of states, 4 runs (7 atoms, 18×18×18 k-mesh for the density of states, spin-polarised): from 3.0 min (10×10×10 k-mesh) to 6.5 min (14×14×14 k-mesh) on 16 vCPUs (AMD EPYC), summing to 17 min."]}}